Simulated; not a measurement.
{"formula": "Ba2Si3O8", "space_group": "P2_1", "property": "surface energy and band edges", "of": {"face": "(0 0 1)", "termination": "O, with Ba at 0.16 Å beneath it as cut"}, "method": {"name": "r²SCAN on a slab, with HSE06 for the band edges that are marked so", "program": "dft", "known_error": "In our tests on ten faces, ionisation energies were on average 0.4 eV off in HSE06 and 0.8 in r²SCAN, and up to 1.1 and 1.7 too low (MgO), and seven faces' affinities 0.3 and 0.4 eV off on average, and up to 0.9 and 1.2; the surface energy is untested."}, "notes": ["Those differ slightly, which adds to the error of any difference between the runs, and can by itself fail a check.", "The band edges are the crystal's own, and leave out the face's states in the gap.", "The cut breaks 20.5 Ba–O (2.75 to 2.88 Å) bonds per nm², for the two new faces together.", "The slab is bare and stoichiometric. A learned potential (PET-OMat) chose its cut and starting positions, from which r²SCAN relaxed it, with its middle held. A reconstruction may have been missed.", "The remaining notes are on the crystal's structure and ground state.", "The gap in r²SCAN is typically 20 to 30% too narrow, by our tests."], "values": {"surface_energy_J_per_m2": 1.17, "ionisation_energy_eV": 5.58, "electron_affinity_eV": 0.38, "ionisation_energy_hse06_eV": 6.36, "electron_affinity_hse06_eV": 0.07, "gap_at_face_eV": 1.79, "filled_surface_states_above_valence_top_eV": 1.95, "empty_surface_states_below_conduction_bottom_eV": 1.47, "tensile_surface_stress_averaged_over_directions_N_per_m": -0.6, "outer_atoms_move_out_from_slab_middle_A": {"O": -0.13}}, "structure": {"cell": {"a": 12.47, "b": 4.693, "c": 13.992, "beta": 93.49}, "sites": [["Ba", "2a", 0.0819, 0, 0.1107], ["Ba", "2a", 0.083, 0.9547, 0.6112], ["Ba", "2a", 0.356, 0.4678, 0.5308], ["Ba", "2a", 0.3568, 0.4554, 0.0329], ["Si", "2a", 0.1498, 0.0221, 0.3886], ["Si", "2a", 0.1506, 0.9311, 0.8884], ["Si", "2a", 0.2236, 0.4323, 0.7752], ["Si", "2a", 0.224, 0.5289, 0.2758], ["Si", "2a", 0.4715, 0.5256, 0.812], ["Si", "2a", 0.475, 0.5268, 0.3123], ["O", "2a", 0.0293, 0.9531, 0.4153], ["O", "2a", 0.0309, 0.0097, 0.9152], ["O", "2a", 0.1409, 0.6031, 0.8424], ["O", "2a", 0.1469, 0.356, 0.3475], ["O", "2a", 0.184, 0.8576, 0.2898], ["O", "2a", 0.1898, 0.1003, 0.7923], ["O", "2a", 0.213, 0.4494, 0.1659], ["O", "2a", 0.2135, 0.499, 0.6644], ["O", "2a", 0.2352, 0.9539, 0.9787], ["O", "2a", 0.2347, 0.9815, 0.4778], ["O", "2a", 0.3428, 0.49, 0.8272], ["O", "2a", 0.3457, 0.4971, 0.3253], ["O", "2a", 0.4649, 0.9468, 0.5886], ["O", "2a", 0.4657, 0.9443, 0.0901], ["O", "2a", 0.4962, 0.8587, 0.7855], ["O", "2a", 0.4986, 0.3592, 0.7136]], "relaxed_in": "r²SCAN", "starting_structure": "a calculated one from the Materials Project", "slab": {"atoms": 104, "thickness_A": 27.9, "surface_cell": {"a": 4.69, "b": 12.47, "gamma": 90.0}}}, "ground_state": {"method": "r²SCAN", "program": "dft", "energy_above_hull_meV_per_atom": 0, "magnetic_order": "none"}, "notes_on_the_results": {"notes": ["Another cut of this face gives 1.17 J/m²."]}, "run_times": {"this_property": ["The learned potential PET-OMat, first guess at the structure, which DFT may not use (52 atoms): 18 s on 4 vCPUs (AMD EPYC).", "The learned potential PET-OMat, screening and relaxations of candidate slabs, 4 runs: from 3.7 min (at most 128 atoms, 1 face) to 14 min (at most 200 atoms, 5 faces) on 16 vCPUs (AMD EPYC), summing to 35 min.", "r²SCAN relaxation in a fixed cell, 8 runs (cell with vacuum): from 27 s (52 atoms, 8 k-points, 6 steps) to 2.7 min (156 atoms, 4 k-points, 7 steps) on 16 vCPUs (AMD EPYC), summing to 10 min.", "r²SCAN single point, 12 runs: from 17 s (52 atoms, 25 k-points) to 95 s (156 atoms, 5 k-points, cell with vacuum) on 16 vCPUs (AMD EPYC), summing to 8.9 min.", "r²SCAN single point, 3 runs (52 atoms, 3 k-points, cell with vacuum): 31 to 37 s each on 4 vCPUs (AMD EPYC), summing to 1.7 min.", "r²SCAN single point with band energies, 5 runs: from 15 s (52 atoms, 12 k-points, bands at 1 k-point) to 3.7 min (156 atoms, 5 k-points, bands at 13 k-points, cell with vacuum) on 16 vCPUs (AMD EPYC), summing to 11 min.", "r²SCAN single point with band energies (52 atoms, 6 k-points, bands at 1 k-point): 21 s on 4 vCPUs (AMD EPYC).", "HSE06 single point (52 atoms, 6 k-points): 24 s on 32 vCPUs (AMD EPYC).", "HSE06 single point, 3 runs (52 atoms, 3 k-points, cell with vacuum): 4.7 to 7.2 min each on 16 vCPUs (AMD EPYC), summing to 18 min.", "HSE06 single point (104 atoms, 3 k-points, cell with vacuum): 74 min on 32 vCPUs (AMD EPYC).", "Together these used 62 vCPU-hours.", "These runs were for 4 cuts of its faces together."]}}